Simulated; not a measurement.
{"formula": "Y3Co2Pd", "space_group": "P4/mmm", "property": "Bader charges", "method": {"name": "r²SCAN, with Bader's analysis of the density", "program": "our DFT code", "known_error": "In our tests on over 100 crystals, our DFT code's and VASP's mean charges of an element differed by 0.01 e in the median, and by about 0.3 e at most, in perchlorates, where our DFT code's match a calculation with all the electrons."}, "notes": ["Sites are numbered by element in the order of the structure's list, and are given only where an element's atoms differ by 0.05 e or more.", "A Bader charge is not an oxidation state: in a salt it's usually smaller, and in an alloy it also counts how the atoms share the space.", "Our own script averages the atoms' charges, and gives any maximum of the density on a bond between two like atoms of a non-metal or metalloid to those atoms.", "Electrons between the atoms, as in an electride, count as an atom's unless the density has a maximum there.", "The remaining notes are on the crystal's structure and ground state.", "r²SCAN puts the magnetic metals Cr, Fe and Co too low in energy beside many of their compounds, so one that has been made can seem unstable, most of all where that element is among its competing phases.", "r²SCAN can give a metal moments that are too large, or that the real one lacks, and can choose the wrong order."], "values": {"mean_charges_e": {"Y": 1.49, "Co": -1.46, "Pd": -1.56}, "charges_of_unlike_sites_e": {"Y1": 1.45, "Y2": 1.51}, "mean_basin_volumes_Å3": {"Y": 15.7, "Co": 23.6, "Pd": 26.4}}, "structure": {"cell": {"a": 3.434, "c": 10.248}, "sites": [["Y", "1a", 0, 0, 0], ["Y", "2g", 0, 0, 0.3257], ["Co", "2h", 0.5, 0.5, 0.1684], ["Pd", "1d", 0.5, 0.5, 0.5]], "relaxed_in": "r²SCAN", "starting_structure": "a calculated one from the Alexandria database"}, "ground_state": {"method": "r²SCAN", "program": "our DFT code", "energy_above_hull_meV_per_atom": 7, "magnetic_order": "ferromagnetic"}, "run_times": {"this_property": ["Our DFT code, r²SCAN single point with Bader charges (6 atoms, 726 k-points, spin-polarised): 64 s on 4 vCPUs (AMD EPYC)."]}}